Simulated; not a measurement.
{"formula": "GeS2", "space_group": "Fdd2", "property": "electric field gradients and quadrupole couplings", "method": {"name": "r²SCAN+rVV10", "program": "dft", "known_error": "In our tests on 74 crystals, 83 quadrupole couplings of various elements lay typically 10% from the measured ones, and within 25% four times in five, though small ones can be far off."}, "notes": ["The gradients are for atoms at rest. Vzz is the tensor's principal value of largest size. A coupling is the size of eQVzz/h, for the isotope's tabulated quadrupole moment Q (Stone, IAEA, INDC(NDS)-0833, 2021). A site's number counts its element's sites in the structure's order.", "The remaining notes are on the crystal's structure and ground state.", "The gap in r²SCAN+rVV10 is typically 20 to 30% too narrow, by our tests."], "values": {"sites": {"Ge1": {"Vzz_1e21_V_per_m2": -2.39, "asymmetry": 0.31, "isotope": "73Ge", "quadrupole_coupling_size_MHz": 11.3, "highest_NQR_line_MHz": 1.87}, "Ge2": {"Vzz_1e21_V_per_m2": -1.27, "asymmetry": 0.63, "isotope": "73Ge", "quadrupole_coupling_size_MHz": 6.01, "highest_NQR_line_MHz": 0.969}, "S1": {"Vzz_1e21_V_per_m2": -18.6, "asymmetry": 0.47, "Vzz_axis": "at 89° to its shortest bond (to Ge)", "isotope": "33S", "quadrupole_coupling_size_MHz": 31.2, "highest_NQR_line_MHz": 16.2}, "S2": {"Vzz_1e21_V_per_m2": -18.9, "asymmetry": 0.44, "Vzz_axis": "at 89° to its shortest bond (to Ge)", "isotope": "33S", "quadrupole_coupling_size_MHz": 31.7, "highest_NQR_line_MHz": 16.4}, "S3": {"Vzz_1e21_V_per_m2": -19.2, "asymmetry": 0.5, "Vzz_axis": "at 88° to its shortest bond (to Ge)", "isotope": "33S", "quadrupole_coupling_size_MHz": 32.3, "highest_NQR_line_MHz": 16.8}}}, "structure": {"cell": {"a": 11.762, "b": 22.524, "c": 6.885}, "sites": [["Ge", "8a", 0, 0, 0], ["Ge", "16b", 0.1243, 0.1124, 0.2664], ["S", "16b", 0.0497, 0.4258, 0.3032], ["S", "16b", 0.0595, 0.3716, 0.8175], ["S", "16b", 0.0908, 0.2712, 0.4115]], "relaxed_in": "r²SCAN+rVV10", "starting_structure": "a calculated one from the Materials Project"}, "ground_state": {"method": "r²SCAN+rVV10", "program": "dft", "energy_above_hull_meV_per_atom": 6, "magnetic_order": "none"}, "notes_on_the_results": {"notes": ["By Löwdin's projections, S1's p orbital along the axis of Vzz holds 1.81 electrons, and the two across it 1.34 each on average; S2's p orbital along the axis of Vzz holds 1.81 electrons, and the two across it 1.33 each on average; S3's p orbital along the axis of Vzz holds 1.82 electrons, and the two across it 1.33 each on average. These counts move charge from anions to cations, so they compare only between sites with like neighbours, and to about 0.03 electron. In our tests such counts followed large changes of a gradient, but not always those of about 10%.", "The remaining notes are on the crystal's structure and ground state.", "The crystal's relaxation began in space group Pc with 36 atoms in the primitive cell, and ended within 0.03 Å of the higher symmetry of space group Fdd2.", "The crystal lies 6 meV per atom above another structure of this formula, a measured one (COD 1528803) in space group I-42d."]}, "run_times": {"this_property": ["r²SCAN+rVV10 single point with electric field gradients (18 atoms, 96 k-points): 18 s on 16 vCPUs (AMD EPYC).", "r²SCAN+rVV10 single point (18 atoms, 96 k-points): 27 s on 16 vCPUs (AMD EPYC).", "Together these used 12 vCPU-minutes."]}}